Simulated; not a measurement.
{"formula": "SrFe2AsN", "space_group": "Cmcm", "property": "magnetocrystalline anisotropy and orbital moments", "method": {"name": "r²SCAN with spin–orbit coupling, in the projected form, by second variation, summed by tetrahedra, without the spins' canting", "program": "dft", "known_error": "On 20 ferromagnetic metals in our tests, given their measured structures and orders, it had the measured easy direction for 16 and the anisotropy constant within a factor of two for 10, but another order can reverse its sign. r²SCAN has no unique form for spins that can tilt. On 60 random magnets with small cells, in the DFT code but with smearing, older PAW data and coarser k-meshes, the spin–orbit part in its multicollinear form, which we trust less, differed from the projected form's by a median of 21%, and had the other sign for 6."}, "notes": ["The anisotropy is for 0 K, and includes the dipolar energy. We haven't tested the orbital moments against measurements.", "The remaining notes are on the crystal's structure and ground state.", "r²SCAN can give a metal moments that are too large, or that the real one lacks, and can choose the wrong order."], "caution": "The crystal's structure or ground state is in some doubt; see the notes after the results.", "values": {"anisotropy_constant_MJ_per_m3": 2.27, "anisotropy_energy_meV_per_magnetic_atom": 0.55, "easy_axis": "b", "hard_axis": "c", "direction_is_clear_of_the_k_point_error": true, "orbital_moments_μB": {"spins along b": {"Fe": 0.078}, "spins along a": {"Fe": 0.042}}}, "structure": {"cell": {"a": 3.797, "b": 11.11, "c": 7.375}, "sites": [["Sr", "4c", 0, 0.4582, 0.25], ["Fe", "8f", 0, 0.1625, 0.0503], ["As", "4c", 0, 0.7317, 0.25], ["N", "4a", 0, 0, 0]], "relaxed_in": "r²SCAN", "starting_structure": "a calculated one, made by putting other elements into a structure from the Materials Project or the Crystallography Open Database and relaxing it with the learned potential PET-OMat"}, "ground_state": {"method": "r²SCAN", "program": "dft", "energy_above_hull_meV_per_atom": 37, "magnetic_order": "antiferromagnetic"}, "notes_on_the_results": {"notes": ["In the calculated order, spins are parallel out to 2.82 Å, and opposed in all of the Fe–Fe pairs at 2.95 Å and in all at 3.69 Å. The real crystal's pattern can be another.", "Spin–orbit coupling is added to the collinear state by second variation. In r²SCAN the spin moments within atomic spheres are Fe ±2.61 μB.", "The easiest direction is b. Spins along a cost 0.55 meV per magnetic atom more, and along c, the hardest, 0.68. The barrier between the first two is K = 2.27 MJ/m³, to within about 0.02 from the k-points and how they are summed.", "In meV per magnetic atom, the energy along a less that along b is made of +0.56 from spin–orbit coupling in second variation with smearing, +0.01 from removing the smearing and −0.02 from the dipolar fields between the atoms (without a sample's shape). Half the change in each element's spin–orbit energy is Sr +0.00, Fe +0.53, As +0.03, N −0.01. That splits what two elements cause together equally between them, and would add up to the first part if second order were exact.", "Orbital moments are means over a site's atoms, projected on orthogonalised (Löwdin) atomic orbitals, in second variation, and positive where parallel to the atom's spin.", "The dipolar part is summed over the spin density of the run without spin–orbit coupling. It leaves out each atom's field on itself, taking an atom to be all the points that lie nearest to it. With touching spheres as the atoms, it would be −0.03 meV per magnetic atom, in place of −0.02.", "In its projected form, r²SCAN sees the spin density only along the direction that is being tested, so a tilt of the spins away from that direction has no exchange field. Symmetry lets the spins cant when they lie along some of these directions. The projected form leaves out the energy of that canting, which can exceed the whole anisotropy, and reverse its sign.", "The finest k-mesh has 1,296 points. The directions' energies are summed on it by tetrahedra, which have no smearing but converge more slowly with the k-mesh. The density, the spin and orbital moments and the elements' shares have a Gaussian smearing of 0.1 eV. The PAW data and the cutoff, of 561 eV, are the defaults of the DFT code.", "The remaining notes are on the crystal's structure and ground state.", "The ground state's bands, in r²SCAN, touch or overlap only slightly, and that functional can close a real gap."]}, "run_times": {"this_property": ["r²SCAN single point (20 atoms, 162 k-points, spin-polarised): 17 s on 8 vCPUs (Intel Xeon).", "NumPy and SciPy, dipolar sum over the spin density: 5 s on 8 vCPUs (Intel Xeon).", "r²SCAN single point with force-theorem magnetic anisotropy, continued from the converged state (20 atoms, 162 k-points, 1,296-point k-mesh for the non-self-consistent bands, spin-polarised): 5.5 min on 8 vCPUs (Intel Xeon).", "Together these used 47 vCPU-minutes."]}}